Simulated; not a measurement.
{"material": "amorphous SiO₂/largely crystalline HfO₂ with an oxide layer of 75% Lu and 25% Zr", "family": "dipole layers between amorphous silica and largely crystalline hafnia", "design": {"dopant": "Lu", "codopant": "Zr", "share": 25}, "added_cations_1e14_per_cm2": {"Lu": 5.44, "Zr": 1.81}, "method": "Learned potentials made this structure. NEP89 quenched the two films, and PET-MAD relaxed them, and then, with every mass set to 25 u, melted the middle of the stack at 5000 K, held it at 3200 K for 4.5 ps, cooled it to 1400 K in 9 ps and then to 100 K, and relaxed it. r²SCAN at 500 eV (PAW, Γ point, dipole correction) then relaxed it for up to 12 steps, towards 0.12 eV/Å. Atoms tagged 0 stayed where the potentials put them, and those tagged 2 moved as one body. The undoped stacks' and crystalline oxides' values were calculated beforehand in the DFT code, with the same PAW files. A threshold shift is the vacuum step of a blank, which is the same stack with a layer of HfO₂, less this stack's.", "check_against_measurements": "This method missed its check: for six elements, differences between mean shifts were 0.32 V off, where 0.25 was allowed and predicting no change gives 0.44. That supports a large change's direction, and not its size. The other quantities are unchecked. No measured shift was compared for Lu. No measured shift was compared for Zr.", "limits": "There is no silicon channel, gate metal or fixed charge, and the layer was put at the interface by hand. The potentials have no explicit long-range electrostatics. PET-MAD's energies favour large dipoles more than r²SCAN's do, so it probably exaggerates differences between layers. The slab's free faces can set its gap. The melt's height is fixed by an assumed volume for each oxide, which the added thickness mostly repeats.", "note": "This is one small glass. Its step scatters from glass to glass by 0.6 to 1.2 V, depending on the layer, so only the mean of many is a prediction. A state's shares are as the DFT code divides it among the atoms, and another division would give other shares.", "zero_of_the_shifts": "The blank only adds HfO₂ to HfO₂, which should shift nothing, yet its vacuum step lies 0.26 ± 0.05 V from that of the stack with no layer, for an unknown cause. So the zero of these shifts is unsure by about that much, and those from the blank were mostly more negative than the measured ones. This layer's mean shift is negative from the blank and positive from the stack with no layer, so the calculation doesn't show which way it moves a threshold.", "threshold_shift_of_all_cells_V": {"mean": -0.255, "standard_error": 0.071, "cells": 127, "mean_from_the_stack_with_no_layer": 0.009}, "r2SCAN": {"vacuum_step_hafnia_less_silica_eV": -0.209, "slab_gap_eV": 4.073, "highest_filled_state_shares": {"O": 0.91, "Si": 0.0, "Hf": 0.03, "Lu": 0.06, "Zr": 0.0}, "lowest_empty_state_shares": {"O": 0.4, "Si": 0.0, "Hf": 0.58, "Lu": 0.0, "Zr": 0.02}, "threshold_shift_V": -0.807, "largest_force_left_eV_per_angstrom": 0.356, "dopants": {"Lu": {"effective_coordination_number": 5.05, "oxygen_bond_angstrom": 2.211, "share_of_its_oxygens_on_Si": 0.63, "share_of_its_oxygens_on_Hf": 0.48}, "Zr": {"effective_coordination_number": 4.61, "oxygen_bond_angstrom": 2.03, "share_of_its_oxygens_on_Si": 0.4, "share_of_its_oxygens_on_Hf": 0.7}}, "Si_O_Si_bridges": 40, "oxygens_on_one_Si": 16, "O_O_bonds": 0}, "structure_from_the_learned_potentials": {"cell_angstrom": [10.5, 10.5, 29.0], "elements": "O Si O O O Si Si Si Si O O Si O O O O Si O O O O O O Si O Si O O O O O Si O O O O Si O O Si O O Si O Si Si O O O Si Si Si Si O Si Si O Si O O O Si Si O O O O O O O O O O Hf O O O Hf Hf Hf O O O Hf O O O O Hf Hf Hf Hf O Hf Hf O O O O O Hf Hf O O O Hf Hf Hf O O O O O O O Hf O O O O O O O Hf O O Hf Hf Hf O O Hf O O O O Hf O O O O O O Hf O O Lu Lu Lu O O O O Lu O O O O O Zr Lu Zr O O Lu", "tags": "100111011111110000011000110101110111101010111000010100011101000001110001222211122121211111112122112221212221222211121112211212122111221122112212111111111111111111111", "positions_angstrom": [[4.913, 10.448, 12.1], [4.524, 10.298, 5.716], [1.972, 4.996, 6.262], [3.668, 0.078, 9.853], [4.74, 6.53, 9.086], [6.127, 3.706, 11.083], [3.104, 3.962, 6.832], [1.615, 7.917, 11.776], [5.976, 7.406, 9.629], [0.777, 8.119, 10.397], [9.205, 4.367, 14.831], [0.928, 1.562, 12.652], [4.785, 4.466, 10.573], [5.393, 4.076, 15.231], [4.598, 0.019, 7.354], [3.506, 0.895, 5.052], [0.924, 6.164, 6.727], [7.426, 4.479, 6.109], [9.435, 8.549, 8.426], [5.092, 1.806, 13.937], [7.778, 0.067, 12.083], [1.912, 10.171, 6.657], [0.801, 6.593, 8.296], [9.848, 1.529, 6.06], [10.468, 0.471, 11.832], [8.902, 5.928, 14.54], [3.828, 8.836, 5.491], [8.67, 2.326, 11.136], [4.62, 3.964, 6.165], [2.427, 6.512, 11.928], [4.636, 6.376, 13.489], [10.339, 7.442, 9.285], [3.237, 8.404, 8.01], [6.032, 2.228, 10.529], [7.262, 4.252, 18.118], [10.232, 6.68, 15.011], [3.408, 0.011, 11.545], [7.57, 10.186, 7.309], [6.261, 3.984, 12.697], [2.565, 8.672, 6.536], [0.352, 3.043, 12.518], [9.697, 3.078, 6.466], [6.033, 3.117, 14.124], [6.291, 7.495, 11.182], [0.98, 7.642, 14.623], [2.15, 1.126, 5.935], [9.974, 0.565, 7.373], [9.91, 5.659, 6.343], [6.497, 2.114, 6.696], [4.708, 4.918, 9.038], [7.138, 0.727, 6.125], [8.999, 0.798, 11.235], [8.919, 4.444, 6.814], [8.658, 4.427, 8.433], [4.135, 9.626, 8.638], [8.152, 5.522, 9.5], [5.573, 8.975, 9.2], [3.09, 5.884, 13.302], [6.092, 4.233, 8.311], [2.486, 1.253, 12.068], [2.488, 2.455, 6.831], [8.942, 10.105, 8.191], [6.124, 3.7, 6.768], [1.508, 7.546, 6.053], [8.492, 1.073, 5.28], [7.231, 6.72, 8.861], [8.605, 0.138, 9.713], [9.411, 6.366, 10.067], [3.309, 4.565, 8.297], [6.03, 0.002, 5.18], [0.724, 1.404, 5.203], [7.431, 4.677, 10.682], [3.622, 2.726, 22.13], [5.372, 3.842, 22.411], [0.125, 5.252, 21.929], [5.365, 5.213, 23.88], [9.123, 1.965, 16.681], [7.275, 10.37, 19.757], [7.12, 5.24, 19.798], [7.124, 1.259, 23.52], [7.122, 0.003, 21.939], [3.895, 1.788, 16.458], [1.871, 10.463, 23.892], [7.141, 8.469, 16.011], [7.119, 7.976, 22.122], [1.228, 1.649, 16.88], [6.81, 1.363, 18.451], [10.406, 9.825, 18.117], [4.977, 7.986, 18.424], [3.397, 0.065, 19.886], [0.043, 5.1, 19.711], [2.675, 2.578, 17.898], [3.61, 5.253, 21.929], [8.47, 2.717, 18.37], [8.875, 3.841, 22.414], [8.868, 5.216, 23.881], [8.932, 1.245, 19.794], [5.401, 4.116, 20.367], [8.877, 10.464, 23.891], [5.372, 10.464, 23.894], [5.369, 9.094, 22.421], [3.818, 5.252, 19.733], [3.619, 0.002, 21.937], [5.823, 10.243, 15.705], [0.124, 2.726, 22.132], [3.615, 6.504, 23.515], [1.872, 3.844, 22.418], [0.202, 0.261, 19.827], [0.124, 0.004, 21.933], [0.118, 7.978, 22.124], [5.376, 2.406, 23.94], [1.864, 7.656, 23.944], [0.662, 6.674, 18.735], [5.598, 6.621, 19.76], [5.342, 9.548, 20.274], [3.623, 1.257, 23.52], [8.712, 7.835, 16.997], [5.485, 7.315, 16.633], [8.477, 5.903, 12.937], [1.875, 2.406, 23.948], [5.37, 7.654, 23.942], [1.777, 9.391, 20.316], [8.803, 3.936, 20.3], [7.117, 6.507, 23.51], [7.506, 6.593, 15.052], [7.115, 5.252, 21.925], [6.819, 0.275, 14.021], [8.87, 9.094, 22.417], [0.124, 1.255, 23.521], [3.979, 4.177, 18.088], [4.2, 1.632, 18.994], [9.684, 7.935, 18.627], [7.126, 2.727, 22.127], [8.865, 7.656, 23.941], [8.347, 10.086, 15.144], [1.95, 4.345, 20.152], [1.868, 9.094, 22.418], [3.617, 7.977, 22.13], [2.297, 3.94, 16.168], [3.01, 4.313, 13.472], [1.869, 5.214, 23.891], [8.873, 2.407, 23.947], [8.904, 9.19, 20.223], [0.118, 6.508, 23.514], [1.111, 1.357, 14.264], [6.708, 9.264, 18.075], [3.085, 2.529, 14.588], [8.859, 3.691, 12.715], [4.04, 5.422, 16.36], [1.044, 8.913, 15.538], [3.475, 6.667, 18.284], [2.693, 9.11, 11.788], [0.665, 8.049, 13.058], [0.155, 3.383, 16.11], [3.888, 9.696, 18.094], [10.299, 3.879, 18.14], [7.496, 2.316, 14.089], [8.768, 6.441, 19.681], [6.565, 8.662, 13.848], [6.497, 6.876, 13.115], [6.271, 0.226, 10.577], [5.213, 0.651, 17.375], [2.343, 6.66, 14.607], [1.778, 1.42, 19.544], [10.403, 0.119, 16.05]]}, "structure_after_r2SCAN": {"cell_angstrom": [10.5, 10.5, 29.0], "elements": "O Si O O O Si Si Si Si O O Si O O O O Si O O O O O O Si O Si O O O O O Si O O O O Si O O Si O O Si O Si Si O O O Si Si Si Si O Si Si O Si O O O Si Si O O O O O O O O O O Hf O O O Hf Hf Hf O O O Hf O O O O Hf Hf Hf Hf O Hf Hf O O O O O Hf Hf O O O Hf Hf Hf O O O O O O O Hf O O O O O O O Hf O O Hf Hf Hf O O Hf O O O O Hf O O O O O O Hf O O Lu Lu Lu O O O O Lu O O O O O Zr Lu Zr O O Lu", "tags": "100111011111110000011000110101110111101010111000010100011101000001110001222211122121211111112122112221212221222211121112211212122111221122112212111111111111111111111", "positions_angstrom": [[4.917, 10.449, 12.068], [4.524, 10.298, 5.716], [1.972, 4.996, 6.262], [3.676, 0.118, 9.804], [4.774, 6.424, 9.36], [6.191, 3.578, 11.055], [3.104, 3.962, 6.832], [1.711, 7.858, 11.765], [6.02, 7.398, 9.648], [0.758, 8.04, 10.454], [9.216, 4.368, 14.965], [1.024, 1.281, 12.772], [4.748, 4.153, 10.557], [5.566, 4.145, 15.217], [4.598, 0.019, 7.354], [3.506, 0.895, 5.052], [0.924, 6.164, 6.727], [7.426, 4.479, 6.109], [9.435, 8.549, 8.426], [5.138, 1.772, 14.026], [7.878, 0.176, 12.114], [1.912, 10.171, 6.657], [0.801, 6.593, 8.296], [9.848, 1.529, 6.06], [10.527, 0.39, 11.791], [9.085, 5.906, 14.504], [3.828, 8.836, 5.491], [8.965, 2.407, 11.134], [4.62, 3.964, 6.165], [2.459, 6.415, 11.924], [4.828, 6.326, 13.183], [10.329, 7.428, 9.3], [3.237, 8.404, 8.01], [6.294, 2.108, 10.48], [7.492, 4.167, 18.163], [10.526, 6.495, 14.881], [3.436, -0.016, 11.479], [7.57, 10.186, 7.309], [6.365, 3.803, 12.662], [2.565, 8.672, 6.536], [0.418, 2.754, 13.116], [9.697, 3.078, 6.466], [6.085, 3.076, 14.154], [6.53, 7.669, 11.127], [1.232, 7.566, 14.641], [2.15, 1.126, 5.935], [9.974, 0.565, 7.373], [9.91, 5.659, 6.343], [6.497, 2.114, 6.696], [4.699, 4.829, 9.11], [7.138, 0.727, 6.125], [9.091, 0.844, 11.21], [8.919, 4.444, 6.814], [8.658, 4.427, 8.433], [4.135, 9.626, 8.638], [8.111, 5.524, 9.472], [5.544, 8.924, 9.173], [3.27, 5.806, 13.234], [6.092, 4.233, 8.311], [2.488, 1.207, 11.964], [2.488, 2.455, 6.831], [8.942, 10.105, 8.191], [6.124, 3.7, 6.768], [1.508, 7.546, 6.053], [8.492, 1.073, 5.28], [7.204, 6.711, 8.78], [8.653, 0.16, 9.711], [9.364, 6.366, 10.041], [3.309, 4.565, 8.297], [6.03, 0.002, 5.18], [0.724, 1.404, 5.203], [7.323, 4.73, 10.634], [3.839, 2.66, 22.16], [5.589, 3.777, 22.441], [0.342, 5.187, 21.959], [5.582, 5.148, 23.91], [9.374, 1.914, 16.746], [7.495, 10.282, 19.787], [7.342, 5.174, 19.83], [7.342, 1.194, 23.551], [7.34, -0.063, 21.969], [4.102, 1.846, 16.51], [2.088, 10.398, 23.923], [7.388, 8.446, 16.069], [7.337, 7.911, 22.152], [1.51, 1.692, 16.65], [7.014, 1.293, 18.512], [10.618, 9.765, 18.135], [5.208, 7.943, 18.43], [3.603, 0.013, 19.906], [0.261, 5.06, 19.764], [2.814, 2.587, 17.94], [3.828, 5.188, 21.959], [8.684, 2.63, 18.436], [9.093, 3.776, 22.444], [9.086, 5.151, 23.911], [9.14, 1.165, 19.849], [5.614, 4.058, 20.389], [9.095, 10.398, 23.921], [5.59, 10.399, 23.924], [5.587, 9.029, 22.451], [4.048, 5.203, 19.763], [3.836, -0.064, 21.967], [6.089, 10.237, 15.82], [0.342, 2.661, 22.162], [3.833, 6.439, 23.545], [2.09, 3.778, 22.448], [0.395, 0.164, 19.861], [0.341, -0.062, 21.963], [0.336, 7.912, 22.155], [5.593, 2.341, 23.97], [2.082, 7.591, 23.974], [0.892, 6.634, 18.802], [5.837, 6.561, 19.75], [5.542, 9.482, 20.289], [3.841, 1.192, 23.551], [8.99, 7.722, 16.946], [5.709, 7.31, 16.624], [8.635, 5.777, 12.912], [2.092, 2.341, 23.978], [5.587, 7.588, 23.973], [1.999, 9.338, 20.347], [9.021, 3.874, 20.336], [7.334, 6.441, 23.54], [7.744, 6.705, 14.948], [7.332, 5.187, 21.955], [6.994, 0.248, 14.108], [9.088, 9.029, 22.447], [0.342, 1.19, 23.551], [4.147, 4.141, 18.107], [4.355, 1.615, 19.046], [9.896, 7.864, 18.616], [7.344, 2.662, 22.157], [9.083, 7.591, 23.972], [8.573, 10.032, 15.132], [2.176, 4.269, 20.167], [2.085, 9.029, 22.448], [3.835, 7.912, 22.16], [2.427, 3.993, 16.205], [3.174, 4.246, 13.514], [2.086, 5.149, 23.921], [9.091, 2.342, 23.978], [9.146, 9.112, 20.247], [0.335, 6.443, 23.544], [1.425, 0.726, 14.229], [7.02, 9.138, 18.138], [3.076, 2.408, 14.685], [8.931, 3.536, 12.91], [4.154, 5.401, 16.373], [1.225, 8.711, 15.702], [3.701, 6.641, 18.322], [2.809, 9.018, 11.609], [0.904, 8.108, 13.124], [0.274, 3.46, 16.16], [4.131, 9.68, 18.11], [10.546, 3.809, 18.215], [7.57, 2.291, 14.197], [8.983, 6.378, 19.675], [6.652, 8.698, 13.825], [6.686, 6.929, 13.054], [6.353, 0.077, 10.627], [5.381, 0.701, 17.42], [2.639, 6.643, 14.572], [1.926, 1.339, 19.456], [10.667, 0.038, 16.053]]}, "run_times": ["melt and quench of 2 cells with the learned potential PET-MAD, 64 runs (165 atoms): 2,137 to 4,841 s each on 4 vCPUs (AMD EPYC, Intel Xeon).", "r²SCAN relaxation, 127 runs (165 atoms): 140 to 736 s each on 16 vCPUs (AMD EPYC, Intel Xeon).", "HSE06 single point, 4 runs (165 atoms): 404 to 910 s each on 16 vCPUs (AMD EPYC, Intel Xeon)."]}